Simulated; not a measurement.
{"formula": "La2Mn2Fe15", "space_group": "R-3m", "property": "relaxed structure and formation energy", "method": {"name": "r²SCAN", "program": "dft", "known_error": "On magnetic metals in our tests, it missed measured formation enthalpies by 0.08 eV per atom and volumes by 2% on average. Its competing phases and elements may have used any of our builds. Put on one zero, their energies agreed within 0.13 meV per atom in nine of ten, but about one magnetic run in fifty ended in another state."}, "notes": ["A learned potential took the relaxation's first steps, and DFT finished it. No distortion of lower symmetry was looked for, except any that an order of spins or orbitals brings, so the crystal may be unstable against one.", "The hull is built from a list of measured and predicted phases of these elements, in the same method. Most of those were relaxed by a learned potential and then loosely by DFT, which in a few left the potential's cell as it was.", "In our tests the cohesive energies of 22 transition metals missed by 0.4 eV per atom on average, and a compound carries its elements' errors in proportion.", "The states at the Fermi level are averaged over about 0.1 eV.", "A label such as Fe1 counts that element's sites, in the structure's order.", "Our list of phases has no other structure of this formula, so none was compared.", "r²SCAN puts the magnetic metals Cr, Fe and Co too low in energy beside many of their compounds, so one that has been made can seem unstable, most of all where that element is among its competing phases. In our tests, the formation energies of CoSb, Co₂P, Zr₂Co, HfCo₂, FeGe, FeSi and Cr₃Si lay about 0.1 to 0.2 eV per atom above measured ones, but those of Pt's alloys with Cr or Fe (CrPt₃, FePt, FePt₃ and Fe₃Pt) lay about as far below.", "r²SCAN can give a metal moments that are too large, or that the real one lacks, and can choose the wrong order."], "values": {"formation_energy_eV_per_atom": 0.109, "energy_above_hull_meV_per_atom": 112, "cohesive_energy_eV_per_atom": 4.33, "band_gap_eV": 0.0, "states_at_fermi_level_per_eV_per_atom": 0.7, "unenhanced_sommerfeld_coefficient_mJ_per_K2_per_mol_of_atoms": 1.65, "density_g_per_cm3": 7.34, "volume_Å3_per_atom": 14.6, "magnetic_order": "ferromagnetic", "kind_of_order_is_decided_in_this_method": true, "net_moment_μB_per_formula_unit": 45.0, "dimensions_of_bonding": 3, "is_polar": false, "nearest_neighbours_Å": {"Fe–Fe": 2.48, "Mn–Mn": 2.54, "La–Mn": 3.06}, "neighbours": {"La": "1 Mn at 3.06 Å, 18 Fe at 3.13 to 3.35 Å and 1 La at 4.03 Å", "Mn": "1 Mn at 2.54 Å, 12 Fe (3 at 2.65, 3 at 2.67 and 6 at 2.79 Å) and 1 La at 3.06 Å", "Fe1": "8 Fe (4 at 2.48 and 4 at 2.51 Å), 2 Mn at 2.65 Å and 2 La at 3.35 Å [icosahedron]", "Fe2": "8 Fe (4 at 2.48, 2 at 2.58 and 2 at 2.73 Å), 2 Mn at 2.79 Å and 2 La at 3.13 Å [distorted icosahedron]", "Fe3": "8 Fe at 2.51 to 2.73 Å, 1 Mn at 2.67 Å and 3 La (1 at 3.16, 1 at 3.26 and 1 at 3.31 Å) [distorted icosahedron]"}, "lowest_mixture_of_other_formulas": [{"formula": "Fe", "share_of_atoms": 0.789}, {"formula": "LaMn5", "space_group": "Amm2", "share_of_atoms": 0.126, "formation_energy_eV_per_atom": -0.022, "structure_is_by_analogy": true}, {"formula": "La", "share_of_atoms": 0.084}], "energy_above_that_mixture_meV_per_atom": 112}, "structure": {"cell": {"a": 8.7, "c": 12.694}, "sites": [["La", "6c", 0, 0, 0.3414], ["Mn", "6c", 0, 0, 0.1002], ["Fe", "9d", 0.5, 0, 0.5], ["Fe", "18f", 0.2855, 0, 0], ["Fe", "18h", 0.1656, 0.8344, 0.1761]], "relaxed_in": "r²SCAN", "before_relaxation": {"source": "a guess, made by putting other elements into a known structure and scaling its cell", "space_group": "R-3m", "cell": {"a": 8.462, "c": 12.321}, "sites": [["La", "6c", 0, 0, 0.3495], ["Mn", "6c", 0, 0, 0.104], ["Fe", "9d", 0.5, 0, 0.5], ["Fe", "18f", 0.2824, 0, 0], ["Fe", "18h", 0.1645, 0.8355, 0.1803]]}}, "notes_on_the_results": {"notes": ["The formation energy is relative to double hcp La, antiferromagnetic δ-Mn (lower in r²SCAN than its usual form) and ferromagnetic bcc Fe."]}, "run_times": {"relaxation_and_ground_state": ["The learned potential PET-OMat, first guess at the structure, which DFT may not use (19 atoms): 9 s on 4 vCPUs (AMD EPYC).", "r²SCAN single point (19 atoms, 50 k-points, spin-polarised): 37 s on 4 vCPUs (Intel Xeon).", "r²SCAN single point, 17 runs (spin-polarised): from 8 s (19 atoms, 175 k-points, light settings) to 3.2 min (38 atoms, 98 k-points, light settings) on 16 vCPUs, summing to 11 min.", "r²SCAN relaxation, 3 runs (19 atoms, 175 k-points, spin-polarised): from 43 s (7 steps) to 49 s (6 steps) on 16 vCPUs (Intel Xeon), summing to 2.2 min.", "r²SCAN single point (19 atoms, 175 k-points, spin-polarised, light settings): 34 s on 16 vCPUs (Intel Xeon).", "r²SCAN single point with band energies (19 atoms, 400 k-points, bands at 98 k-points, spin-polarised): 37 s on 16 vCPUs (AMD EPYC).", "Together these used 3.9 vCPU-hours."]}}